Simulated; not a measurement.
{"formula": "Al2CO", "space_group": "Pna2_1", "property": "lattice thermal conductivity", "of": {"temperature_K": 600}, "method": {"name": "the phonons' Boltzmann equation with three-phonon, four-phonon and isotope scattering, and wave-like tunnelling between branches, on forces from r²SCAN", "program": "The DFT code, phono3py 4.13 and FourPhonon 1.3, with our own scripts for the force constants", "known_error": "In our test of r²SCAN near 300 K on 44 crystals that are bonded in three dimensions, it lay typically 13% above single crystals' measured values and 50% above polycrystals', and one in ten was off by a factor of 2."}, "notes": ["The conductivity is a mean over directions, for the perfect lattice as it is at 0 K, whether or not that survives to this temperature.", "The force constants were fitted to the forces in 86 randomly displaced supercells, with Born charges found by perturbation theory with r²SCAN.", "The strongest bonds set the cubic forces' share, which says little of a loosely held atom.", "The carriers' medians are weighted by the heat that each mode carries, and that of the free path needn't be the product of the other two. These medians follow whichever modes still carry the heat, so more scattering can raise them.", "Branches are counted from the lowest at each wavevector.", "The phonons' mesh has 441 wavevectors, and a listed mode's share of the heat is that of all its equivalent wavevectors together. The modes nearest Γ also stand for the longer waves that the mesh misses, so their shares, and those of the lowest frequencies, depend on the mesh.", "Tunnelling between branches is in the conductivity, and is left out of the shares of the heat and of the medians.", "The crystal is taken as perfectly ordered, and any mixing of its elements on one kind of site, as in a solid solution, would usually lower the conductivity, and greatly if their masses differ widely.", "An element's sites are numbered in the order in which the structure lists them.", "Wavevectors q are in the reciprocal axes of the conventional cell.", "The remaining notes are on the crystal's structure and ground state.", "The gap in r²SCAN is typically 20 to 30% too narrow, by our tests."], "structure": {"cell": {"a": 5.603, "b": 6.259, "c": 5.073}, "sites": [["Al", "4a", 0.0771, 0.1336, 0], ["Al", "4a", 0.0805, 0.618, 0.0049], ["C", "4a", 0.1015, 0.6236, 0.3842], ["O", "4a", 0.0795, 0.1239, 0.3819]], "relaxed_in": "r²SCAN", "starting_structure": "a calculated one from the Alexandria database"}, "values": {"conductivity_W_per_m_K": 14, "conductivity_by_axis_W_per_m_K": {"a": 12, "b": 15, "c": 16}, "isotopically_pure_conductivity_W_per_m_K": 14, "conductivity_in_100_nm_grains_W_per_m_K": 11, "conductivity_by_axis_within_one_100_nm_grain_W_per_m_K": {"a": 9.7, "b": 12, "c": 12}, "frequency_below_which_heat_is_carried_in_100_nm_grains_cm-1": {"50%": 181, "90%": 357}, "percent_of_heat_by_the_lowest_three_branches_in_100_nm_grains": 52, "lattice_thermal_diffusivity_mm2_per_s": 4.3, "isochoric_heat_capacity_MJ_per_m3_K": 3.29, "heat_carriers": {"median_free_path_nm": 16, "median_speed_km_per_s": 4.8, "median_lifetime_ps": 3.1, "percent_of_heat_capacity_that_carries_half_the_heat": 2.4}, "frequency_below_which_heat_is_carried_cm-1": {"50%": 155, "90%": 347}, "percent_of_heat_by_frequency_cm-1": {"0 to 50": 8, "50 to 100": 21, "100 to 150": 19, "150 to 200": 16, "200 to 250": 9, "250 to 300": 9, "300 to 350": 9, "350 to 400": 4, "400 to 450": 1, "over 450": 4}, "percent_of_heat_by_branch": {"1": 24, "2": 21, "3": 15, "4": 5, "5": 3, "6": 2, "7 to 48": 30}, "modes_that_carry_the_most_heat": [{"branch": 3, "at": "q = (0, 1/7, 0)", "equivalent_wavevectors": 2, "frequency_cm-1": 76, "speed_km_per_s": 9.8, "lifetime_ps": 14, "percent_of_heat": 2.0}, {"branch": 1, "at": "q = (0, 0, 1/9)", "equivalent_wavevectors": 2, "frequency_cm-1": 39, "speed_km_per_s": 5.2, "lifetime_ps": 48, "percent_of_heat": 1.8}, {"branch": 3, "at": "q = (0, 1/7, 1/9)", "equivalent_wavevectors": 4, "frequency_cm-1": 99, "speed_km_per_s": 9.3, "lifetime_ps": 8.2, "percent_of_heat": 1.8}, {"branch": 2, "at": "q = (0, 1/7, 0)", "equivalent_wavevectors": 2, "frequency_cm-1": 43, "speed_km_per_s": 5.6, "lifetime_ps": 32, "percent_of_heat": 1.4}, {"branch": 2, "at": "q = (0, 0, 1/9)", "equivalent_wavevectors": 2, "frequency_cm-1": 40, "speed_km_per_s": 5.4, "lifetime_ps": 36, "percent_of_heat": 1.4}, {"branch": 2, "at": "q = (1/7, 1/7, 1/9)", "equivalent_wavevectors": 8, "frequency_cm-1": 78, "speed_km_per_s": 5.8, "lifetime_ps": 9.3, "percent_of_heat": 1.4}, {"branch": 1, "at": "q = (1/7, 0, 1/9)", "equivalent_wavevectors": 4, "frequency_cm-1": 57, "speed_km_per_s": 5.1, "lifetime_ps": 20, "percent_of_heat": 1.4}, {"branch": 1, "at": "q = (0, 1/7, 1/9)", "equivalent_wavevectors": 4, "frequency_cm-1": 56, "speed_km_per_s": 5.3, "lifetime_ps": 19, "percent_of_heat": 1.3}], "heat_capacity_weighted_anharmonic_linewidth_percent_of_frequency": 1.6, "cubic_forces_at_classical_thermal_displacements_percent_of_harmonic": 18, "four_phonon_percent_of_heat_carrying_phonons_scattering": 10, "tunnelling_percent_of_conductivity": 6}, "ground_state": {"method": "r²SCAN", "program": "dft", "energy_above_hull_meV_per_atom": 82, "magnetic_order": "none"}, "notes_on_the_results": {"notes": ["The conductivity would be 14% higher without four-phonon scattering, and 2% lower in the relaxation-time approximation.", "Our own correction for the longest sound waves, which phono3py's mesh samples poorly, gives 9% of the conductivity.", "The grains' walls are taken to scatter every phonon. The conductivity in grains includes 0.92 W/(m K) of tunnelling, which was calculated again with the walls' scattering added to the modes' widths. The values by axis within one grain include tunnelling.", "Tunnelling isn't calculated again for the mean values without four-phonon scattering and with one isotope of each element, but is held at 0.91 W/(m K).", "By the fitted force constants, the lowest optical mode at Γ is 193 cm⁻¹, moving the atoms mostly along b, with 71% of its kinetic energy on Al (42% on Al2 and 29% on Al1), 15% on O and 14% on C; and the lowest mode of the waves that double the cell, at q = (1/2, 0, 0), is 130 cm⁻¹, moving the atoms mostly along b, with 66% of its kinetic energy on Al (39% on Al2 and 27% on Al1), 18% on C and 17% on O. A mode can be low because its atoms are heavy, so these shares needn't show which atom is held most loosely.", "A separate calculation of its harmonic spectrum, by frozen waves, found no imaginary mode at its own wavevectors."]}, "run_times": {"this_property": ["Drawing of randomly displaced supercells: 3 s on 4 vCPUs (AMD EPYC).", "r²SCAN single point, 24 runs: from 9 s (48 atoms, 6 k-points) to 14 s (48 atoms, 2×2×2 k-mesh) on 4 vCPUs (AMD EPYC), summing to 4.5 min.", "r²SCAN single point, 66 runs: from 5 s (80 atoms, 4 k-points) to 12 s (80 atoms, 2×2×2 k-mesh) on 16 vCPUs (AMD EPYC), summing to 8.4 min.", "r²SCAN DFPT permittivity and Born charges with their ground state (16 atoms, 54 k-points, further k-points of its own for the field's response): 12 s on 16 vCPUs (AMD EPYC).", "phono3py and FourPhonon, phonon Boltzmann transport with three-phonon scattering and randomly sampled four-phonon processes, after a fit of force constants to given forces (16 atoms, 441 three-phonon q-points): 3.0 min on 16 vCPUs (AMD EPYC).", "Together these used 3.4 vCPU-hours."]}}